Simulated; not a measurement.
{"series": "CH3C(O)CC(CH2)O*, on the clean faces of conductors", "what_changes": "the face", "about": "These values are gathered from the members' own records, and the series may have further members that aren't given here. A pair of members is compared in the methods that have both. The methods disagree on it if two put it in opposite orders, each by more than any stated margin, and it's otherwise too close to tell if one is within that margin. Signs are counted likewise. A percentage is null where the mean size is within the margin. Agreement between methods doesn't show that they're right.", "quantities": [{"quantity": "the energy of 5 CH4(g) + 2 H2O(g) → CH3C(O)CC(CH2)O* + 9.5 H2(g), in eV", "methods_and_checks": ["Plane-wave PAW DFT. rev-vdW-DF2 made the structures and vibrations, from starts that learned potentials proposed, and r²SCAN+rVV10, optB88-vdW and RPBE are single points on those structures. optB88-vdW is close kin to rev-vdW-DF2, so their agreement shows little, and RPBE has no dispersion, so it binds large fragments too weakly. A star marks what is adsorbed. Each fragment is alone in its cell on a clean face, where a film that grows is crowded and rough. Energies are electronic, with no zero-point energy unless they say so. Against 9 binding energies of H, O and small molecules on Ru, Rh and Ir, derived from measurements, the mean absolute error was 0.33 eV (29% of the mean size) in rev-vdW-DF2, 0.49 (43%) in r²SCAN+rVV10, 0.33 (29%) in optB88-vdW and 0.29 (25%) in RPBE. In rev-vdW-DF2, all of them were too strong. RPBE's error is mostly that of NH₃ and two alkanes, which it binds too weakly or not at all. In rev-vdW-DF2, 7 differences between them of over 0.2 eV (0.61 on average) were 25% off, and 100% had the right sign. So rev-vdW-DF2 missed our pass mark (0.2 eV and 25%, with differences under 50% off and 85% right in sign). Trends between faces are barely tested. No measured case had a halogen, a precursor or a large ligand, or was on Mo or a compound."], "members": [{"member": "Ir(211)", "rev-vdW-DF2": 4.22, "r²SCAN+rVV10": 4.57, "optB88-vdW": 4.17, "RPBE": 6.72}, {"member": "Mo(110)", "rev-vdW-DF2": 2.91, "r²SCAN+rVV10": 3.4, "optB88-vdW": 2.81, "RPBE": 5.4}], "agreement": {"margin": 0.05, "all methods but RPBE": {"on_each_member's_sign": {"agree": 2, "disagree": 0}, "on_each_pair's_order": {"agree": 1, "disagree": 0}}, "all methods": {"on_each_member's_sign": {"agree": 2, "disagree": 0}, "on_each_pair's_order": {"agree": 1, "disagree": 0}}, "r²SCAN+rVV10 against rev-vdW-DF2": {"on_each_member's_sign": {"agree": 2, "disagree": 0}, "on_each_pair's_order": {"agree": 1, "disagree": 0}, "mean_difference": 0.42, "mean_absolute_difference_as_percent_of_the_mean_size": 11.8, "mean_absolute_difference_in_changes_between_members_as_percent_of_their_mean_size": 10.7}, "optB88-vdW against rev-vdW-DF2": {"on_each_member's_sign": {"agree": 2, "disagree": 0}, "on_each_pair's_order": {"agree": 1, "disagree": 0}, "mean_difference": -0.075, "mean_absolute_difference_as_percent_of_the_mean_size": 2.1, "mean_absolute_difference_in_changes_between_members_as_percent_of_their_mean_size": 3.8}, "RPBE against rev-vdW-DF2": {"on_each_member's_sign": {"agree": 2, "disagree": 0}, "on_each_pair's_order": {"agree": 1, "disagree": 0}, "mean_difference": 2.5, "mean_absolute_difference_as_percent_of_the_mean_size": 70.0, "mean_absolute_difference_in_changes_between_members_as_percent_of_their_mean_size": 0.8}}}]}